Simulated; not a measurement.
{"formula": "La2Ni2SbP", "space_group": "P-6m2", "property": "Bader charges", "method": {"name": "r²SCAN, with Bader's analysis of the density", "program": "our DFT code", "known_error": "In our tests on over 100 crystals, our DFT code's and VASP's mean charges of an element differed by 0.01 e in the median, and by about 0.3 e at most, in perchlorates, where our DFT code's match a calculation with all the electrons."}, "notes": ["Sites are numbered by element in the order of the structure's list, and are given only where an element's atoms differ by 0.05 e or more.", "A Bader charge is not an oxidation state: in a salt it's usually smaller, and in an alloy it also counts how the atoms share the space.", "Our own script averages the atoms' charges, and gives any maximum of the density on a bond between two like atoms of a non-metal or metalloid to those atoms.", "Electrons between the atoms, as in an electride, count as an atom's unless the density has a maximum there.", "The values leave out spin–orbit coupling."], "structure": {"cell": {"a": 4.204, "c": 8.474}, "sites": [["La", "2g", 0, 0, 0.2314], ["Ni", "1c", "1/3", "2/3", 0], ["Ni", "1f", "2/3", "1/3", 0.5], ["Sb", "1d", "1/3", "2/3", 0.5], ["P", "1e", "2/3", "1/3", 0]], "relaxed_in": "r²SCAN", "starting_structure": "a calculated one from the Open Quantum Materials Database"}, "values": {"mean_charges_e": {"La": 1.55, "Ni": -0.47, "Sb": -0.85, "P": -1.32}, "charges_of_unlike_sites_e": {"Ni1": -0.34, "Ni2": -0.6}, "mean_basin_volumes_Å3": {"La": 21.9, "Ni": 17.2, "Sb": 28.2, "P": 23.4}}, "ground_state": {"method": "r²SCAN", "program": "our DFT code", "energy_above_hull_meV_per_atom": 77, "magnetic_order": "none"}, "run_times": {"this_property": ["Our DFT code, r²SCAN single point with Bader charges (6 atoms, 864 k-points): 30 s on 4 vCPUs (AMD EPYC)."]}}